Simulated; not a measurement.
{"series": "Al(CH3CH(CH2)CH3)2(CH3)* → Al(CH3CH(CH2)CH3)(CH3)* + CH3CH(CH2)CH3* (CH3CH(CH2)CH3 is isobutyl, C4H9), on the clean faces of conductors", "what_changes": "the face", "about": "These values are gathered from the members' own records, and the series may have further members that aren't given here. A pair of members is compared in the methods that have both. The methods disagree on it if two put it in opposite orders, each by more than any stated margin, and it's otherwise too close to tell if one is within that margin. Signs are counted likewise. A percentage is null where the mean size is within the margin. Agreement between methods doesn't show that they're right.", "quantities": [{"quantity": "the reaction's energy, in eV", "methods_and_checks": ["Plane-wave PAW DFT. rev-vdW-DF2 made the structures and vibrations, from starts that learned potentials proposed, and r²SCAN+rVV10, optB88-vdW and RPBE are single points on those structures. optB88-vdW is close kin to rev-vdW-DF2, so their agreement shows little, and RPBE has no dispersion, so it binds large fragments too weakly. A star marks what is adsorbed. Each fragment is alone in its cell on a clean face, where a film that grows is crowded and rough. Energies are electronic, with no zero-point energy unless they say so. Against 9 binding energies of H, O and small molecules on Ru, Rh and Ir, derived from measurements, the mean absolute error was 0.33 eV (29% of the mean size) in rev-vdW-DF2, 0.49 (43%) in r²SCAN+rVV10, 0.33 (29%) in optB88-vdW and 0.29 (25%) in RPBE. In rev-vdW-DF2, all of them were too strong. RPBE's error is mostly that of NH₃ and two alkanes, which it binds too weakly or not at all. In rev-vdW-DF2, 7 differences between them of over 0.2 eV (0.61 on average) were 25% off, and 100% had the right sign. So rev-vdW-DF2 missed our pass mark (0.2 eV and 25%, with differences under 50% off and 85% right in sign). Trends between faces are barely tested. No measured case had a halogen, a precursor or a large ligand, or was on Mo or a compound. In all 26 whole reactions that were checked against tabulated enthalpies (of metal halides, carbonyls and RuO₄), all four methods put the way from the gaseous precursor to the film too far uphill, by a mean 1.6 to 1.9 eV a molecule (47% to 57% of the mean size). Their spread doesn't show this error, and how it's shared among the steps is unknown."], "members": [{"member": "Al₃Ta(110)", "rev-vdW-DF2": 0.17, "r²SCAN+rVV10": 0.24, "optB88-vdW": 0.17, "RPBE": -0.13}, {"member": "Al₃Ti(110)", "rev-vdW-DF2": -0.3, "optB88-vdW": -0.29, "RPBE": -0.57}, {"member": "D0₂₃-ZrAl₃(110)", "rev-vdW-DF2": -0.13, "r²SCAN+rVV10": -0.03, "optB88-vdW": -0.11, "RPBE": -0.33}, {"member": "γ-TiAl(110)", "rev-vdW-DF2": -0.18, "r²SCAN+rVV10": -0.11, "optB88-vdW": -0.18, "RPBE": -0.5}]}, {"quantity": "the barrier, as the rise from the reactants to the highest of them, the top and the products, in eV", "methods_and_checks": ["Plane-wave PAW DFT. rev-vdW-DF2 made the structures and vibrations, from starts that learned potentials proposed, and r²SCAN+rVV10, optB88-vdW and RPBE are single points on those structures. optB88-vdW is close kin to rev-vdW-DF2, so their agreement shows little, and RPBE has no dispersion, so it binds large fragments too weakly. A star marks what is adsorbed. Each fragment is alone in its cell on a clean face, where a film that grows is crowded and rough. Energies are electronic, with no zero-point energy unless they say so. Against 15 barriers of small molecules on Ru, Rh, Ir and NiAl, derived from measurements (three are those of functionals that match molecular beams, one of them RPBE), the mean absolute error was 0.41 eV (46% of the mean size) in rev-vdW-DF2, 0.50 (55%) in r²SCAN+rVV10, 0.35 (39%) in optB88-vdW and 0.16 (18%) in RPBE. On average rev-vdW-DF2 put the 7 from the gas 0.56 eV (77%) too low, the 5 splittings on the surface 0.29 eV (31%) too low and the 3 recombinations 0.28 eV (22%) too high. In rev-vdW-DF2, 29 differences between them of over 0.2 eV (0.87 on average) were 58% off, and 86% had the right sign. So rev-vdW-DF2 missed our pass mark (0.2 eV and 25%, with differences under 50% off and 85% right in sign). RPBE met it. Trends between faces are barely tested. No measured case had a halogen, a precursor or a large ligand, or was on Mo or a silicide. In all 26 whole reactions that were checked against tabulated enthalpies (of metal halides, carbonyls and RuO₄), all four methods put the way from the gaseous precursor to the film too far uphill, by a mean 1.6 to 1.9 eV a molecule (47% to 57% of the mean size). Their spread doesn't show this error, and how it's shared among the steps is unknown."], "members": [{"member": "Al₃Ta(110)", "note": "On a rigid slab the saddle has no imaginary mode, so its lowest one is left out of the rates. ", "rev-vdW-DF2": 0.34, "r²SCAN+rVV10": 0.32, "optB88-vdW": 0.34, "RPBE": 0.21}, {"member": "Al₃Ti(110)", "r²SCAN+rVV10": 0.29, "optB88-vdW": 0.29, "RPBE": 0.35}, {"member": "D0₂₃-ZrAl₃(110)", "note": "On the lowest proposed path DFT found no saddle, and its start relaxed straight to the products.", "r²SCAN+rVV10": 0.21, "optB88-vdW": 0.09, "RPBE": 0.14}, {"member": "γ-TiAl(110)", "rev-vdW-DF2": 0.13, "r²SCAN+rVV10": 0.15, "RPBE": 0.03}]}]}